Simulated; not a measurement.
{"formula": "Cs3RbCu2P2", "space_group": "Pm", "property": "band gap", "method": {"name": "HSE06, without phonons or spin–orbit coupling, but for the values that name the coupling", "program": "dft", "known_error": "In our tests on 80 compounds of Cu or Ag, HSE06 missed the measured gap by 0.35 eV on average, and was usually too narrow."}, "notes": ["Coordinates of k are in the reciprocal axes of the conventional cell."], "values": {"band_gap_eV": 1.45, "gap_type": "indirect", "valence_top_at": "Γ", "conduction_bottom_at": "zone-boundary point k = (0, 0, 0.5)", "least_direct_gap_eV": 1.69, "least_direct_gap_at": "Γ", "band_gap_with_spin_orbit_eV": 1.45}, "structure": {"cell": {"a": 6.276, "b": 6.136, "c": 6.919, "beta": 111.01}, "sites": [["Cs", "1a", 0, 0, 0], ["Cs", "1a", 0.3501, 0, 0.6751], ["Cs", "1b", 0.0841, 0.5, 0.3435], ["Rb", "1b", 0.743, 0.5, 0.666], ["Cu", "2c", 0.543, 0.2475, 0.1769], ["P", "1a", 0.7428, 0, 0.403], ["P", "1b", 0.3585, 0.5, 0.9478]], "relaxed_in": "r²SCAN+rVV10", "starting_structure": "a calculated one from the Open Quantum Materials Database"}, "ground_state": {"method": "r²SCAN+rVV10", "program": "dft", "energy_above_hull_meV_per_atom": 4, "band_gap_eV": 0.88, "magnetic_order": "none"}, "notes_on_the_results": {"notes": ["Spin–orbit coupling doesn't change the gap in r²SCAN on this structure, and so is taken not to change HSE06's."]}, "run_times": {"this_property": ["HSE06 single point with band energies (8 atoms, 72 k-points, bands at 2 k-points): 32 s on 16 vCPUs (Intel Xeon).", "r²SCAN single point, 2 runs (8 atoms): 8 s (36 k-points) and 28 s (150 k-points) on 4 vCPUs (Intel Xeon).", "r²SCAN single point with band energies (8 atoms, 36 k-points, bands at 114 k-points): 14 s on 16 vCPUs (Intel Xeon).", "r²SCAN single point with band energies (8 atoms, 36 k-points, bands at 21 k-points): 18 s on 4 vCPUs (Intel Xeon).", "r²SCAN+SOC single point with band energies (8 atoms, 36 k-points, with a search for the band edges over many further k-points): 53 s on 16 vCPUs (Intel Xeon).", "Together these used 30 vCPU-minutes.", "Of these, the runs added for a study of the band edges with spin–orbit coupling (methods run: r²SCAN, r²SCAN+SOC) used 21 vCPU-minutes.", "A calculation may also rest on runs that weren't added for it."]}}